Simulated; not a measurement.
{"what": "The passage of one Al atom through monolayer 1H-MoS₂ with Re in place of one Mo.", "series": ["Metals through monolayer 1H-MoS₂ with Re in place of one Mo (the metal changes)", "Al through openings in monolayer 1H-MoS₂ (the opening changes)"], "method": "Plane-wave PAW DFT in our DFT code, with a smooth cutoff about 450 eV, Gaussian smearing of 0.01 eV, a dipole correction and a search for lower electronic states at each minimum and top. Structures, and every value that names no other method, are from r²SCAN+rVV10 on Γ alone, at its own lattice constant. The values of HSE06+rVV10, rev-vdW-DF2, RPBE are single points at those structures, and not their own minima or saddles. HSE06's rVV10 has our DFT code's own fitted damping. RPBE has no dispersion. Each value under energies includes the change that r²SCAN+rVV10 gave on a Γ-centred 3×3 k-mesh. The periodic cell is neutral, with one guest, and the sheet free-standing, with no substrate, metal film or field. Energies are static, with no zero-point or thermal terms, and with collinear spin and no spin–orbit coupling.", "search": "The learned potential PET-MAD-S 1.6 proposed the structures: it dropped the atom on up to ten spots of each face (or of one, where they're alike) and put it at 16 random places in the sheet, all within 2.4 Å of the defect's middle, and relaxed 14 ways through, of which 2 had their minima relaxed in DFT. The minima and tops given here were then relaxed in r²SCAN+rVV10, with every atom free and the cell fixed, the tops by a climbing elastic band. The atom was also dropped into the widest channel in r²SCAN+rVV10 itself. The path is the lowest over all those hops, which may be joined through copies by symmetry. Hops that looked far lower than the highest weren't climbed. No path was tried on which the atom stays behind in place of one of the sheet's, so a lower route may exist. The landings and the path were chosen on the coarser k-mesh. In choosing the deepest minimum, one more within 0.15 eV of the lowest was also compared on the finer one.", "lab_check": "The barriers are unchecked, as we found no measured one for a metal's passage through a known opening. Against related measurements, mostly on supported sheets or bulk crystals, r²SCAN+rVV10 missed two of our marks. Taking a top under the free atom's energy plus 0.3 eV as passable, it gave 4 of 5 reported outcomes (3 of them inferred with DFT's help), but not the only one that was blocked, Au at bilayer silica. For K on graphene it gave a binding 46% (0.46 eV) stronger, and a height just over 7% lower, than those on graphite, against marks of 25% and 7%. It met our marks on 6 bond lengths in graphene's holes (1.2% off on average; 4 are EXAFS fits of N-doped carbon powders) and on adatoms' sites and magnetism (5 of 6 right, but not Co's site).", "known_errors": "The search can miss a lower path or minimum. A second one, with other random starts and twice the effort, moved 5 of 58 random cases' barriers by over 0.1 eV: one down by 0.4 eV (53%), and four up by 8 to 14%. Another learned potential led DFT to a barrier over 0.1 eV lower in 2 of 27 (by 4 to 5%), and to such a deeper minimum in 1 of 28 (by 7% of its binding). Cells about twice as large moved 10 barriers by 0.05 eV on average (1.5% of their mean, but 45% of the smallest), and their binding energies by up to 7%, though the cases that depend most on the k-mesh weren't among them. In 4 cases VASP, on the same structures, differed by up to 0.02 eV in the barrier (at most 8%) and up to 0.13 eV in the binding energy (29% of that one).", "definitions": "A minimum counts if the guest has pulled none of the sheet's atoms from its place and lies within 3.2 Å of the defect's axis, or else only where no other was found. A landing is the lowest such one that an atom dropped from that side relaxed into, which can lie within the sheet, or at which the proposed paths stopped at over 2.1 Å from the middle on that side, if the way from there has the same top. A barrier is the path's top over that landing, so it leaves out the energy to get away again afterwards. The binding energy is the free atom's and the empty sheet's, less that of the deepest minimum that counts, which needn't lie on the path. A height is over the sheet's middle plane, as that lies about the atom. The solid metal is fcc Al.", "empty_sheet": {"cell": "Mo26S54Re1", "unstrained_lattice_constant_A": 3.172, "faces_are_alike": true, "widest_straight_channel_radius_to_the_nuclei_A": 1.83, "cell_moment_muB": {"r²SCAN+rVV10": 1.0, "HSE06+rVV10": 1.0, "rev-vdW-DF2": 1.0, "RPBE": 1.0}, "about_the_moments": "On the finer k-mesh r²SCAN+rVV10 gives the cell 0.78 μB, so these moments, and the splitting of any levels, come partly from the coarser one.", "highest_filled_and_lowest_empty_level_from_the_upper_vacuum_eV": {"r²SCAN+rVV10": [-4.59, -4.41], "HSE06+rVV10": [-4.72, -4.29]}, "about": "This is the lowest form that was found from starts near the plain cut. One whose atoms have hopped to other sites could be lower.", "largest_move_as_the_opening_relaxed_A": 0.03}, "free_atom_moment_muB": {"r²SCAN+rVV10": 1.0, "HSE06+rVV10": 1.0, "rev-vdW-DF2": 1.0, "RPBE": 1.0}, "energies": {"barrier_from_above_eV": {"r²SCAN+rVV10": 2.67, "HSE06+rVV10": 2.53, "rev-vdW-DF2": 2.95, "RPBE": 2.96}, "binding_energy_eV": {"r²SCAN+rVV10": 1.85, "HSE06+rVV10": 2.02, "rev-vdW-DF2": 1.85, "RPBE": 1.36}, "top_over_the_free_atom_eV": {"r²SCAN+rVV10": 0.82, "HSE06+rVV10": 0.52, "rev-vdW-DF2": 1.11, "RPBE": 1.6}, "deepest_minimum_over_the_solid_metal_eV": {"r²SCAN+rVV10": 1.89}, "top_over_the_solid_metal_eV": {"r²SCAN+rVV10": 4.55}, "deepest_minimum_over_an_adatom_on_the_perfect_sheet_eV": {"r²SCAN+rVV10": -0.27, "HSE06+rVV10": -0.34, "rev-vdW-DF2": -0.35, "RPBE": -0.37}, "top_over_an_adatom_on_the_perfect_sheet_eV": {"r²SCAN+rVV10": 2.39, "HSE06+rVV10": 2.2, "rev-vdW-DF2": 2.6, "RPBE": 2.59}}, "agreement": {"barrier_from_above": "The 4 functionals span 0.43 eV (16% of r²SCAN+rVV10's value), and agree on the sign.", "binding_energy": "The 4 functionals span 0.66 eV (36% of r²SCAN+rVV10's value), and agree on the sign.", "top_over_the_free_atom": "The 4 functionals span 1.08 eV (132% of r²SCAN+rVV10's value), and agree on the sign."}, "rates": {"about": "log₁₀ of the passages a second of an atom at the upper landing, by Arrhenius's law with an assumed, and not calculated, attempt frequency of 10¹³ per second. It leaves out getting away on the far side, and the atom's leaving by easier ways.", "at_100_C": {"r²SCAN+rVV10": -23.1, "HSE06+rVV10": -21.2, "rev-vdW-DF2": -26.8, "RPBE": -27.0, "spread_in_decades": 5.8}, "at_400_C": {"r²SCAN+rVV10": -7.0, "HSE06+rVV10": -5.9, "rev-vdW-DF2": -9.1, "RPBE": -9.2, "spread_in_decades": 3.2}}, "landing_from_above": {"height_A": 3.26, "nearest_neighbours_A": {"S": [2.52, 2.55, 2.59], "Mo": [3.25]}, "guest_hirshfeld_moment_muB": 0.0, "guest_bader_charge_e": 1.03, "largest_move_of_a_sheet_atom_A": 0.27, "cell_moment_muB": {"r²SCAN+rVV10": 0.0, "HSE06+rVV10": 0.0, "rev-vdW-DF2": 0.0, "RPBE": 0.0}, "highest_filled_and_lowest_empty_level_from_the_upper_vacuum_eV": {"r²SCAN+rVV10": [-4.64, -4.26], "HSE06+rVV10": [-4.93, -4.12]}}, "top_of_the_path": {"height_A": 0.78, "nearest_neighbours_A": {"S": [2.1, 2.34, 2.36], "Re": [2.32], "Mo": [2.59]}, "guest_hirshfeld_moment_muB": 0.0, "guest_bader_charge_e": 2.27, "sheet_bonds_opened": ["Mo–Re from 3.18 to 4.45 Å", "Re–S from 2.38 to 4.28 Å", "Re–S from 2.38 to 3.21 Å", "Mo–Re from 3.18 to 4.54 Å"], "sheet_bonds_made": ["Re–S from 3.99 to 2.64 Å"], "largest_move_of_a_sheet_atom_A": 1.29, "cell_moment_muB": {"r²SCAN+rVV10": 0.0, "HSE06+rVV10": 0.0, "rev-vdW-DF2": 0.0, "RPBE": 0.0}, "highest_filled_and_lowest_empty_level_from_the_upper_vacuum_eV": {"r²SCAN+rVV10": [-5.4, -4.81], "HSE06+rVV10": [-5.66, -4.67]}, "energy_of_bending_the_sheet_alone_eV": 6.33}, "path": {"about": "From above to below, in r²SCAN+rVV10, without the finer mesh. Energies count from the landing from above, and the images' include the smearing's entropy.", "steps": [{"minimum_eV": 0.0, "height_A": 3.26, "nearest_neighbours_A": {"S": [2.52, 2.55, 2.59], "Mo": [3.25]}}, {"hop": "not climbed, as it looked far lower than the highest"}, {"minimum_eV": 0.13, "height_A": 3.34, "nearest_neighbours_A": {"S": [2.53, 2.6, 2.6]}}, {"hop": "climbed", "top_eV": 2.69, "images_height_A": [3.34, 3.07, 2.36, 1.98, 1.63, 1.14, 0.78, 0.38, 0.0], "images_eV": [0.13, 0.34, 0.74, 0.45, 0.59, 1.44, 2.69, 2.11, 1.91], "images_cell_moment_muB": [2.0, 0.0, 0.0, 0.0, 0.0, 0.0, 0.0, 0.0, 0.0], "its_dips_relaxed": [{"minimum_eV": 0.2, "height_A": 1.72, "nearest_neighbours_A": {"S": [2.15, 2.15, 2.37], "Re": [2.41]}}]}, {"minimum_eV": 1.91, "height_A": 0.0, "nearest_neighbours_A": {"S": [2.16, 2.16], "Re": [2.34], "Mo": [2.65, 2.74]}}, {"hop": "a copy of another by symmetry", "top_eV": 2.69, "images_height_A": [-0.0, -0.38, -0.78, -1.14, -1.63, -1.98, -2.36, -3.07, -3.34], "images_eV": [1.91, 2.11, 2.69, 1.44, 0.59, 0.45, 0.74, 0.34, 0.13], "images_cell_moment_muB": [0.0, 0.0, 0.0, 0.0, 0.0, 0.0, 0.0, 0.0, 2.0], "its_dips_relaxed": [{"minimum_eV": 0.2, "height_A": -1.72, "nearest_neighbours_A": {"S": [2.15, 2.15, 2.37], "Re": [2.41]}}]}, {"minimum_eV": 0.13, "height_A": -3.34, "nearest_neighbours_A": {"S": [2.53, 2.6, 2.6]}}, {"hop": "not climbed, as it looked far lower than the highest"}, {"minimum_eV": 0.0, "height_A": -3.26, "nearest_neighbours_A": {"S": [2.52, 2.55, 2.59], "Mo": [3.25]}}], "crosses_this_far_from_the_axis_A": 0.8}, "structures": {"about": "Cartesian positions in Å, from r²SCAN+rVV10, of the guest and of 24 of the sheet's atoms about its way.", "cell": [[14.276, 8.242, 0.0], [-14.276, 8.242, 0.0], [0.0, 0.0, 17.0]], "empty": ["Mo 3.18 0.01 0.00", "S 4.76 -0.91 1.56", "S -3.18 1.84 1.56", "S -3.18 1.84 -1.56", "Re 0.00 0.00 0.00", "S 1.57 -0.91 1.54", "S 1.57 -0.91 -1.54", "Mo -1.60 2.75 0.00", "S 0.00 1.81 1.54", "S 0.00 1.81 -1.54", "S -1.59 4.58 1.56", "S -1.59 4.58 -1.56", "Mo 1.60 2.75 0.00", "S 3.18 1.84 1.56", "S 3.18 1.84 -1.56", "S 1.59 4.58 1.56", "S 1.59 4.58 -1.56", "Mo -1.58 -2.76 0.00", "S 0.00 -3.67 1.56", "S 0.00 -3.67 -1.56", "Mo 1.58 -2.76 0.00", "Mo -3.18 0.01 0.00", "S -1.57 -0.91 1.54", "S -1.57 -0.91 -1.54"], "landing_from_above": ["Al 1.49 2.62 3.29", "Mo 3.18 -0.07 0.01", "S 4.79 -0.94 1.56", "S -3.24 1.86 1.56", "S -3.22 1.86 -1.56", "Re 0.24 -0.12 0.01", "S 1.67 -0.99 1.64", "S 1.67 -0.97 -1.62", "Mo -1.70 2.83 0.01", "S -0.09 1.74 1.52", "S -0.05 1.76 -1.46", "S -1.62 4.62 1.59", "S -1.60 4.61 -1.57", "Mo 1.56 2.72 0.04", "S 3.19 1.79 1.59", "S 3.15 1.81 -1.52", "S 1.56 4.57 1.59", "S 1.56 4.53 -1.53", "Mo -1.56 -2.72 -0.01", "S 0.01 -3.66 1.55", "S 0.01 -3.65 -1.56", "Mo 1.62 -2.75 0.00", "Mo -3.25 0.06 0.00", "S -1.54 -0.84 1.49", "S -1.53 -0.82 -1.49"], "top_of_the_path": ["Al 0.51 0.71 0.94", "Mo 3.29 0.03 0.05", "S 4.85 -0.96 1.57", "S -3.24 1.81 1.62", "S -3.10 1.89 -1.47", "Re -0.03 -1.28 -0.13", "S 1.80 -1.10 1.63", "S 1.77 -0.93 -1.61", "Mo -1.63 2.86 0.21", "S -0.04 2.35 2.13", "S 0.01 1.78 -1.11", "S -1.63 4.76 1.66", "S -1.56 4.58 -1.45", "Mo 1.65 2.92 0.22", "S 3.26 1.86 1.67", "S 3.13 1.91 -1.43", "S 1.64 4.79 1.68", "S 1.57 4.61 -1.47", "Mo -1.95 -2.88 -0.11", "S -0.03 -3.48 1.34", "S -0.02 -3.63 -1.63", "Mo 1.89 -2.87 -0.12", "Mo -3.26 0.01 -0.01", "S -1.75 -1.05 1.50", "S -1.75 -1.00 -1.68"]}, "run_times": ["relaxation with r²SCAN+rVV10 in our DFT code (3 atoms): 6 s on 8 vCPUs (AMD EPYC).", "starting structures, relaxed by the learned potential PET-MAD-S 1.6 (81 atoms): 41 s on 4 vCPUs (AMD EPYC).", "r²SCAN+rVV10 relaxations in our DFT code, with searches for lower electronic states, 13 runs (81 to 82 atoms): 72 to 526 s each on 16 vCPUs (AMD EPYC, Intel Xeon).", "a search for resting places and paths, by the learned potential PET-MAD-S 1.6 (82 atoms): 1,078 s on 8 vCPUs (AMD EPYC).", "r²SCAN+rVV10 climbing elastic band in our DFT code, with a search for lower electronic states at its top, 2 runs (82 atoms): 1,728 to 1,809 s each on 16 vCPUs (AMD EPYC).", "single points in our DFT code, with searches for lower electronic states, by r²SCAN+rVV10, rev-vdW-DF2, RPBE, 5 runs (1 to 82 atoms): 148 to 877 s each on 16 vCPUs (AMD EPYC, AMD EPYC 9755).", "HSE06+rVV10 single point in our DFT code, started from r²SCAN+rVV10's, with searches for lower electronic states, 4 runs (1 to 82 atoms): 21 to 95 s each on one H200.", "single points in our DFT code, with searches for lower electronic states, by r²SCAN+rVV10 (81 atoms): 254 s on 16 vCPUs (AMD EPYC).", "r²SCAN+rVV10 relaxation of the solid metal in our DFT code (1 atoms): 6 s on 8 vCPUs (AMD EPYC)."]}